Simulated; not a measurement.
{"material": "β-Al₀.₇₅Ga₁.₂₅O₃/β-Ga₂O₃ on β-Al₀.₅In₀.₂₅Ga₁.₂₅O₃(001)", "family": "junctions of β-Ga₂O₃'s alloys", "design": {"substrate": "beta-Al0.5In0.25Ga1.25O3", "face": "001", "first": "beta-Al0.75Ga1.25O3", "second": "beta-Ga2O3"}, "junction": "β-Al₀.₇₅Ga₁.₂₅O₃/β-Ga₂O₃ on β-Al₀.₅In₀.₂₅Ga₁.₂₅O₃(001)", "structure": "β-gallia", "substrate": "β-Al₀.₅In₀.₂₅Ga₁.₂₅O₃", "face": "(001)", "method": {"program": "dft", "version": "0.2.0 for most permittivities and relaxations of superlattices", "settings": "PAW at 520 eV. Each layer is relaxed in r²SCAN as a strained bulk crystal. Its band edges are those of a dielectric-dependent hybrid, which is PBE0 with its share of exact exchange set once to the inverse of the layer's electronic permittivity in r²SCAN. r²SCAN adds the shifts from a finer k-mesh and from spin–orbit coupling. The potentials at the atoms of an r²SCAN superlattice line up the two layers, whose middles are held while the interfaces relax, and the barriers are the mean of its two interfaces'."}, "check_against_measurements": {"summary": "The barrier for electrons was compared with 10 measured junctions of β-(Al,Ga)₂O₃ on β-Ga₂O₃ (Bhuiyan et al., 2020, 2021 and 2023; Wakabayashi et al., 2018), each a valence offset from photoemission plus measured gaps, with up to 52% Al, which was rounded to eighths. Its mean error was 0.07 eV in a value and 0.12 eV in a change between two junctions, but nine of the ten come from one laboratory and are uncertain by 0.15 to 0.2 eV, and four are on (100), which isn't offered here since its calculated value depends by up to 0.2 eV on where the alloy's cell is cut. The barrier for holes, on which the type of alignment rests, failed its check, and the face's effect, alloys with In or more Al, other substrates and the gaps are unchecked.", "properties": {"barrier for electrons": {"bar": "met", "least_change_taken_as_resolved": "0.2 eV"}}, "failed": {"barrier for holes": "an error in a change of 0.133 eV, against a bar of 0.06 and 0.125 for predicting no change"}}, "warnings": "An alloy is one small ordered cell, the interfaces are undoped, and the atoms don't vibrate. Whether a layer could be grown, or would relax its strain, separate or take another structure, is untested.", "definitions": "The barrier for electrons is the second layer's conduction edge less the first's, and that for holes is the first's valence edge less the second's. Of the four methods, the last is the result, and the only one that the check against measurements speaks of. The substrate only sets the lattice in the plane. Strain is positive under tension, against a lattice that in an alloy is interpolated linearly between calculated ones.", "barriers_from_the_first_layer_into_the_second_eV": {"r²SCAN": {"electrons": -0.564, "holes": 0.152}, "HSE06": {"electrons": -0.527, "holes": 0.138}, "dielectric-dependent hybrid": {"electrons": -0.619, "holes": -0.021}, "that hybrid with spin–orbit coupling": {"electrons": -0.619, "holes": -0.021}}, "calculated_alignment": "between straddling and staggered, as one barrier is under 0.1 eV", "layers": [{"material": "β-Al₀.₇₅Ga₁.₂₅O₃", "is_an_ordered_model_of_an_alloy": true, "strains_along_the_cell_vectors_in_the_plane_percent": [1.97, 2.11], "principal_strains_in_the_plane_percent": [1.97, 2.11], "strain_along_the_growth_percent": -1.19, "mean_bonds_A": {"Al–O": 1.957, "Ga–O": 2.007, "Ga–O in tetrahedra": 1.855}, "electronic_permittivity_r2scan": 3.48, "share_of_exact_exchange": 0.287, "orbitals_of_the_edges_r2scan": {"valence": {"O 2p": 0.985, "Ga 3d": 0.01}, "conduction": {"O 2s": 0.304, "O 2p": 0.051, "Al 3s": 0.138, "Ga 4s": 0.5, "Ga 4p": 0.006}}, "gap_eV": {"r²SCAN": 3.378, "HSE06": 4.502, "dielectric-dependent hybrid": 5.611, "that hybrid with spin–orbit coupling": 5.611}, "structure_before_relaxing_A": {"symbols": ["O", "O", "O", "O", "O", "O", "O", "O", "O", "O", "O", "O", "Al", "Al", "Al", "Ga", "Ga", "Ga", "Ga", "Ga"], "cell": [[12.324, 0.0, 0.0], [0.0, 3.054, 0.0], [-1.361845, 0.0, 5.502961]], "positions": [[1.883657, 0.0, 0.605326], [8.045657, 1.527, 0.605326], [5.76271, 0.0, 1.414261], [11.92471, 1.527, 1.414261], [9.596822, 0.0, 2.404794], [3.434822, 1.527, 2.404794], [1.365333, 0.0, 3.098167], [7.527333, 1.527, 3.098167], [5.199445, 0.0, 4.0887], [-0.962555, 1.527, 4.0887], [9.078498, 0.0, 4.897635], [2.916498, 1.527, 4.897635], [7.706221, 0.0, 1.72793], [1.544221, 1.527, 1.72793], [3.255934, 0.0, 3.775031], [9.417934, 1.527, 3.775031], [10.935662, 0.0, 1.128107], [4.773662, 1.527, 1.128107], [0.026493, 0.0, 4.374854], [6.188493, 1.527, 4.374854]]}, "structure_after_relaxing_A": {"symbols": ["O", "O", "O", "O", "O", "O", "O", "O", "O", "O", "O", "O", "Al", "Al", "Al", "Ga", "Ga", "Ga", "Ga", "Ga"], "cell": [[12.324, 0.0, 0.0], [0.0, 3.054, 0.0], [-1.429906, 0.0, 5.503733]], "positions": [[1.823643, 0.0, 0.655757], [7.934807, 1.527, 0.618768], [5.790706, 0.0, 1.426505], [11.995921, 1.527, 1.457257], [9.511182, -0.0, 2.351731], [3.367556, 1.527, 2.390018], [1.39003, 0.0, 3.115677], [7.473613, 1.527, 3.076581], [5.066635, -0.0, 4.050543], [-1.011095, 1.527, 4.076853], [9.06033, 0.0, 4.921649], [2.921153, 1.527, 4.860358], [7.653621, -0.0, 1.714045], [1.539747, 1.527, 1.750041], [3.215907, -0.0, 3.762132], [9.374011, 1.527, 3.772323], [10.982071, 0.0, 1.182497], [4.781369, 1.527, 1.141707], [-0.008315, 0.0, 4.37331], [6.078052, 1.527, 4.339579]]}}, {"material": "β-Ga₂O₃", "is_an_ordered_model_of_an_alloy": false, "strains_along_the_cell_vectors_in_the_plane_percent": [0.57, 0.49], "principal_strains_in_the_plane_percent": [0.49, 0.57], "strain_along_the_growth_percent": -0.34, "mean_bonds_A": {"Ga–O": 2.003, "Ga–O in tetrahedra": 1.847}, "electronic_permittivity_r2scan": 3.78, "share_of_exact_exchange": 0.264, "orbitals_of_the_edges_r2scan": {"valence": {"O 2p": 0.986, "Ga 4p": 0.006, "Ga 3d": 0.007}, "conduction": {"O 2s": 0.317, "O 2p": 0.009, "Ga 4s": 0.663, "Ga 4p": 0.01}}, "gap_eV": {"r²SCAN": 2.966, "HSE06": 4.113, "dielectric-dependent hybrid": 4.971, "that hybrid with spin–orbit coupling": 4.972}, "structure_before_relaxing_A": {"symbols": ["O", "O", "O", "O", "O", "O", "O", "O", "O", "O", "O", "O", "Ga", "Ga", "Ga", "Ga", "Ga", "Ga", "Ga", "Ga"], "cell": [[12.324, 0.0, 0.0], [0.0, 3.054, 0.0], [-1.382215, 0.0, 5.623133]], "positions": [[1.881416, 0.0, 0.618545], [8.043416, 1.527, 0.618545], [5.757475, 0.0, 1.445145], [11.919475, 1.527, 1.445145], [9.58792, 0.0, 2.457309], [3.42592, 1.527, 2.457309], [1.353865, 0.0, 3.165824], [7.515865, 1.527, 3.165824], [5.18431, 0.0, 4.177988], [-0.97769, 1.527, 4.177988], [9.060369, 0.0, 5.004589], [2.898369, 1.527, 5.004589], [7.699825, 0.0, 1.765664], [1.537825, 1.527, 1.765664], [3.241961, 0.0, 3.85747], [9.403961, 1.527, 3.85747], [10.931486, 0.0, 1.152742], [4.769486, 1.527, 1.152742], [0.010299, 0.0, 4.470391], [6.172299, 1.527, 4.470391]]}, "structure_after_relaxing_A": {"symbols": ["O", "O", "O", "O", "O", "O", "O", "O", "O", "O", "O", "O", "Ga", "Ga", "Ga", "Ga", "Ga", "Ga", "Ga", "Ga"], "cell": [[12.324, 0.0, 0.0], [0.0, 3.054, 0.0], [-1.389085, 0.0, 5.621981]], "positions": [[1.8586, 0.0, 0.611073], [8.0206, 1.527, 0.611073], [5.762683, 0.0, 1.446001], [11.924683, 1.527, 1.446001], [9.578203, 0.0, 2.449321], [3.416203, 1.527, 2.449321], [1.356712, 0.0, 3.17266], [7.518712, 1.527, 3.17266], [5.172231, 0.0, 4.17598], [-0.989769, 1.527, 4.17598], [9.076315, 0.0, 5.010908], [2.914315, 1.527, 5.010908], [7.681995, 0.0, 1.765865], [1.519995, 1.527, 1.765865], [3.252919, 0.0, 3.856116], [9.414919, 1.527, 3.856116], [10.934348, 0.0, 1.162227], [4.772348, 1.527, 1.162227], [0.000567, 0.0, 4.459754], [6.162567, 1.527, 4.459754]]}}], "superlattice": {"thicknesses_A": {"β-Al₀.₇₅Ga₁.₂₅O₃": 13.8, "β-Ga₂O₃": 14.1}, "atoms_held": [1, 4, 7, 10, 13, 16, 19, 21, 23, 25, 26, 28, 31, 34, 37, 39, 41, 44, 46, 48, 51, 53, 54, 56, 58, 60, 63, 66, 69, 72, 75, 78, 80, 82, 85, 88, 91, 93, 95, 98], "structure_before_relaxing_A": {"symbols": ["O", "O", "O", "O", "O", "O", "O", "O", "O", "O", "O", "O", "O", "O", "O", "O", "O", "O", "O", "O", "O", "O", "O", "O", "O", "O", "O", "O", "O", "O", "Al", "Al", "Al", "Al", "Al", "Al", "Al", "Al", "Ga", "Ga", "Ga", "Ga", "Ga", "Ga", "Ga", "Ga", "Ga", "Ga", "Ga", "Ga", "O", "O", "O", "O", "O", "O", "O", "O", "O", "O", "O", "O", "O", "O", "O", "O", "O", "O", "O", "O", "O", "O", "O", "O", "O", "O", "O", "O", "O", "O", "Ga", "Ga", "Ga", "Ga", "Ga", "Ga", "Ga", "Ga", "Ga", "Ga", "Ga", "Ga", "Ga", "Ga", "Ga", "Ga", "Ga", "Ga", "Ga", "Ga"], "cell": [[12.324, 0.0, 0.0], [0.0, 3.054, 0.0], [5.276522, 0.0, 27.814285]], "positions": [[1.823643, 0.0, 0.655757], [12.717737, 0.0, 6.15949], [11.287831, 0.0, 11.663223], [7.934807, 1.527, 0.618768], [6.504901, 1.527, 6.122501], [5.074995, 1.527, 11.626234], [5.790706, 0.0, 1.426505], [4.3608, 0.0, 6.930238], [2.930894, 0.0, 12.433971], [11.995921, 1.527, 1.457257], [10.566015, 1.527, 6.96099], [9.136109, 1.527, 12.464723], [9.511182, 0.0, 2.351731], [8.081276, 0.0, 7.855464], [6.65137, 0.0, 13.359197], [3.367556, 1.527, 2.390018], [1.93765, 1.527, 7.893751], [12.831744, 1.527, 13.397484], [1.39003, 0.0, 3.115677], [12.284124, 0.0, 8.61941], [7.473613, 1.527, 3.076581], [6.043707, 1.527, 8.580314], [5.066635, 0.0, 4.050543], [3.636729, 0.0, 9.554276], [11.312905, 1.527, 4.076853], [9.882999, 1.527, 9.580586], [9.06033, 0.0, 4.921649], [7.630424, 0.0, 10.425382], [2.921153, 1.527, 4.860358], [13.815247, 1.527, 10.364091], [7.653621, 0.0, 1.714045], [6.223715, 0.0, 7.217778], [4.793809, 0.0, 12.721511], [1.539747, 1.527, 1.750041], [12.433841, 1.527, 7.253774], [11.003935, 1.527, 12.757507], [3.215907, 0.0, 3.762132], [1.786001, 0.0, 9.265865], [9.374011, 1.527, 3.772323], [7.944105, 1.527, 9.276056], [10.982071, 0.0, 1.182497], [9.552165, 0.0, 6.68623], [8.122259, 0.0, 12.189963], [4.781369, 1.527, 1.141707], [3.351463, 1.527, 6.64544], [14.245557, 1.527, 12.149173], [12.315685, 0.0, 4.37331], [10.885779, 0.0, 9.877043], [6.078052, 1.527, 4.339579], [4.648146, 1.527, 9.843312], [9.913293, 0.0, 17.181396], [8.524208, 0.0, 22.803377], [3.751293, 1.527, 17.181396], [14.686208, 1.527, 22.803377], [13.817376, 0.0, 18.016324], [12.428291, 0.0, 23.638305], [7.655376, 1.527, 18.016324], [6.266291, 1.527, 23.638305], [5.308896, 0.0, 19.019644], [16.243811, 0.0, 24.641625], [11.470896, 1.527, 19.019644], [10.081811, 1.527, 24.641625], [10.80049, 0.0, 14.121002], [9.411405, 0.0, 19.742983], [8.02232, 0.0, 25.364964], [4.63849, 1.527, 14.121002], [15.573405, 1.527, 19.742983], [14.18432, 1.527, 25.364964], [14.616009, 0.0, 15.124322], [13.226924, 0.0, 20.746303], [11.837839, 0.0, 26.368284], [8.454009, 1.527, 15.124322], [7.064924, 1.527, 20.746303], [5.675839, 1.527, 26.368284], [6.196093, 0.0, 15.95925], [4.807008, 0.0, 21.581231], [15.741923, 0.0, 27.203212], [12.358093, 1.527, 15.95925], [10.969008, 1.527, 21.581231], [9.579923, 1.527, 27.203212], [15.736688, 0.0, 18.336188], [14.347603, 0.0, 23.958169], [9.574688, 1.527, 18.336188], [8.185603, 1.527, 23.958169], [12.696697, 0.0, 14.804458], [11.307612, 0.0, 20.426439], [9.918527, 0.0, 26.04842], [6.534697, 1.527, 14.804458], [5.145612, 1.527, 20.426439], [16.080527, 1.527, 26.04842], [6.665041, 0.0, 17.73255], [5.275956, 0.0, 23.354531], [12.827041, 1.527, 17.73255], [11.437956, 1.527, 23.354531], [9.444345, 0.0, 15.408096], [8.05526, 0.0, 21.030077], [6.666175, 0.0, 26.652058], [3.282345, 1.527, 15.408096], [14.21726, 1.527, 21.030077], [12.828175, 1.527, 26.652058]]}, "structure_after_relaxing_A": {"symbols": ["O", "O", "O", "O", "O", "O", "O", "O", "O", "O", "O", "O", "O", "O", "O", "O", "O", "O", "O", "O", "O", "O", "O", "O", "O", "O", "O", "O", "O", "O", "Al", "Al", "Al", "Al", "Al", "Al", "Al", "Al", "Ga", "Ga", "Ga", "Ga", "Ga", "Ga", "Ga", "Ga", "Ga", "Ga", "Ga", "Ga", "O", "O", "O", "O", "O", "O", "O", "O", "O", "O", "O", "O", "O", "O", "O", "O", "O", "O", "O", "O", "O", "O", "O", "O", "O", "O", "O", "O", "O", "O", "Ga", "Ga", "Ga", "Ga", "Ga", "Ga", "Ga", "Ga", "Ga", "Ga", "Ga", "Ga", "Ga", "Ga", "Ga", "Ga", "Ga", "Ga", "Ga", "Ga"], "cell": [[12.324, 0.0, 0.0], [0.0, 3.054, 0.0], [5.276522, 0.0, 27.814285]], "positions": [[1.80627, -0.0, 0.642606], [12.717737, 0.0, 6.15949], [11.277078, 0.0, 11.663971], [7.952234, 1.527, 0.62879], [6.504901, 1.527, 6.122501], [5.077018, 1.527, 11.632885], [5.799396, -0.0, 1.421521], [4.3608, 0.0, 6.930238], [2.937561, 0.0, 12.455774], [11.98484, 1.527, 1.446438], [10.566015, 1.527, 6.96099], [9.120449, 1.527, 12.468626], [9.515176, 0.0, 2.352605], [8.081276, 0.0, 7.855464], [6.657497, 0.0, 13.377391], [3.362819, 1.527, 2.389462], [1.93765, 1.527, 7.893751], [12.83076, 1.527, 13.381757], [1.38632, -0.0, 3.110378], [12.284124, 0.0, 8.61941], [7.474756, 1.527, 3.079193], [6.043707, 1.527, 8.580314], [5.065402, -0.0, 4.045768], [3.636729, 0.0, 9.554276], [11.314368, 1.527, 4.078824], [9.882999, 1.527, 9.580586], [9.06033, 0.0, 4.921649], [7.625648, 0.0, 10.425546], [2.921153, 1.527, 4.860358], [13.821711, 1.527, 10.367817], [7.662903, 0.0, 1.718988], [6.223715, 0.0, 7.217778], [4.804436, 0.0, 12.73421], [1.530506, 1.527, 1.736951], [12.433841, 1.527, 7.253774], [10.986069, 1.527, 12.758334], [3.210276, -0.0, 3.759582], [1.786001, 0.0, 9.265865], [9.379014, 1.527, 3.771308], [7.944105, 1.527, 9.276056], [10.972535, -0.0, 1.160389], [9.552165, 0.0, 6.68623], [8.113199, 0.0, 12.192156], [4.786269, 1.527, 1.157855], [3.351463, 1.527, 6.64544], [14.258508, 1.527, 12.151771], [12.315685, 0.0, 4.37331], [10.88479, -0.0, 9.877036], [6.078052, 1.527, 4.339579], [4.65001, 1.527, 9.846747], [9.912175, -0.0, 17.17837], [8.524208, 0.0, 22.803377], [3.752436, 1.527, 17.177599], [14.686208, 1.527, 22.803377], [13.817376, 0.0, 18.016324], [12.430232, -0.0, 23.632975], [7.655376, 1.527, 18.016324], [6.266607, 1.527, 23.633932], [5.308896, 0.0, 19.019644], [16.244654, -0.0, 24.641279], [11.470896, 1.527, 19.019644], [10.079788, 1.527, 24.638196], [10.803278, -0.0, 14.109439], [9.411405, 0.0, 19.742983], [8.022408, 0.0, 25.370028], [4.636181, 1.527, 14.095121], [15.573405, 1.527, 19.742983], [14.188261, 1.527, 25.37248], [14.613787, 0.0, 15.129687], [13.226924, 0.0, 20.746303], [11.837593, -0.0, 26.350945], [8.444001, 1.527, 15.126586], [7.064924, 1.527, 20.746303], [5.684231, 1.527, 26.364001], [6.187241, -0.0, 15.958127], [4.807008, 0.0, 21.581231], [15.759958, 0.0, 27.207873], [12.356664, 1.527, 15.958959], [10.969008, 1.527, 21.581231], [9.578577, 1.527, 27.202315], [15.736688, 0.0, 18.336188], [14.347708, 0.0, 23.961139], [9.574688, 1.527, 18.336188], [8.18382, 1.527, 23.960353], [12.695602, 0.0, 14.807738], [11.307612, 0.0, 20.426439], [9.919938, -0.0, 26.044743], [6.519013, 1.527, 14.804861], [5.145612, 1.527, 20.426439], [16.089222, 1.527, 26.047525], [6.664392, 0.0, 17.733057], [5.275956, 0.0, 23.354531], [12.827874, 1.527, 17.73394], [11.437956, 1.527, 23.354531], [9.448056, -0.0, 15.40451], [8.05526, 0.0, 21.030077], [6.672128, 0.0, 26.667833], [3.29051, 1.527, 15.401041], [14.21726, 1.527, 21.030077], [12.824531, 1.527, 26.65655]]}}, "run_times": ["r²SCAN relaxation of a strained layer in the DFT code, 2 runs (20 atoms): 35 to 73 s each on 16 vCPUs (AMD EPYC, Intel Xeon).", "r²SCAN bands and permittivity of a strained layer in the DFT code, 2 runs (20 atoms): 71 to 74 s each on 16 vCPUs (AMD EPYC).", "r²SCAN, HSE06, dielectric-dependent hybrid and spin–orbit levels of a strained layer in the DFT code, 2 runs (20 atoms): 64 to 94 s each on 16 vCPUs (AMD EPYC).", "r²SCAN relaxation of the superlattice (100 atoms): 167 s on 16 vCPUs (Intel Xeon)."]}